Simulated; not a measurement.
{"formula": "Li2ZrF6", "space_group": "C2/c", "property": "orbital make-up of the electronic states", "method": {"name": "r²SCAN, with Löwdin's projections of the states", "program": "our DFT code", "known_error": "In our tests on 61 crystals, our DFT code and VASP agreed within 0.05 eV on a centre and 1 point on a share nine times in ten, but another choice of orbitals often changes a share by 10 to 60% of itself, and typically moves a centre by 0.1 eV, or by 0.3 for an early metal's d and 0.7 for a metal's p."}, "notes": ["Our DFT code projects the states on free atoms' orbitals, made orthogonal by Löwdin's method, and our own script averages over energy, so counts and shares are approximate.", "A shell's centre is the mean energy of the middle 80% of its filled states, over all its element's atoms, and its marks are the means around their 10% and 90% points. Its count includes its share of the bonds, so a formally empty shell has one too.", "What a shell has below the lowest energy that is counted, as in the 2s bands of N, O and F, is left out, so its count can be short.", "Energies are from the valence-band top, and states are counted down to −12 eV. A shell may have gaps between its marks, so its centre is a mean and needn't be a level. Weight in a distant band can pull a mark far out, and the centre too.", "The shares of the highest filled and the lowest empty state are means over any states that are degenerate with them. Those within 0.3 eV can differ, since a flatter band nearby can outweigh that state.", "The rest of the states lies in shells that aren't named, such as most elements' outer s, or in no orbital, as between the atoms. Most metals' empty p shells aren't projected on, so their neighbours' counts and shares take in part of that weight.", "The remaining notes are on the crystal's structure and ground state.", "The gap of a halide in r²SCAN is typically 25 to 35% too narrow, by our tests."], "structure": {"cell": {"a": 10.033, "b": 7.813, "c": 5.101, "beta": 113.93}, "sites": [["Li", "8f", 0.2145, 0.0815, 0.4064], ["Zr", "4e", 0, 0.6823, 0.25], ["F", "8f", 0.1222, 0.4507, 0.1482], ["F", "8f", 0.1276, 0.124, 0.0024], ["F", "8f", 0.1267, 0.2413, 0.5503]], "relaxed_in": "r²SCAN", "starting_structure": "a calculated one from the Materials Project"}, "values": {"filled_shells": {"Zr 4d": {"electrons_per_atom": 1.4, "centre_eV": -2.96, "lower_mark_eV": -3.7, "upper_mark_eV": -1.7}, "F 2p": {"electrons_per_atom": 5.6, "centre_eV": -1.68, "lower_mark_eV": -3.4, "upper_mark_eV": -0.3}}, "shares_within_0.3_eV_of_the_valence_band_top_percent": {"F 2p": 99, "the rest": 1}, "shares_within_0.3_eV_of_the_conduction_band_bottom_percent": {"Zr 4d": 85, "F 2p": 11, "the rest": 3}, "shares_of_the_highest_filled_state_percent": {"F 2p": 99}, "shares_of_the_lowest_empty_state_percent": {"Zr 4d": 90, "F 2p": 9, "the rest": 1}}, "ground_state": {"method": "r²SCAN", "program": "our DFT code", "energy_above_hull_meV_per_atom": 37, "magnetic_order": "none"}, "notes_on_the_results": {"notes": ["The remaining notes are on the crystal's structure and ground state.", "The crystal lies 37 meV per atom above another structure of this formula, a measured one (COD 8100295) in space group P2_1/c."]}, "run_times": {"this_property": ["Our DFT code, r²SCAN single point with density of states (18 atoms, 150 k-points, 1,200-point k-mesh for the density of states): 28 s on 16 vCPUs (AMD EPYC)."]}}